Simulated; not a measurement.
{"formula": "MgPt3O6", "space_group": "Cmmm", "property": "infrared spectrum", "method": {"name": "r²SCAN, from the harmonic vibrations at Γ and the Born charges", "program": "dft", "known_error": "In our tests of r²SCAN on 200 measured infrared and Raman lines of 41 crystals, half of the frequencies were within 1.6% and nine in ten within 7%, soft ones worst, but no intensity was compared with a measurement."}, "notes": ["By symmetry, the optical modes are 3Ag + 3B1g + B2g + 2B3g, seen in Raman spectra alone; 4B1u + 6B2u + 6B3u, seen in infrared spectra alone; and 2Au, seen in neither.", "The lines are at their harmonic, transverse frequencies. Stability away from Γ wasn't calculated. Only some are described one by one, mostly the strongest. Intensities are areas, averaged over directions and for a mole of the formula as it's written. A relative one has the largest as 100, and is null where symmetry forbids the line. Brackets give the direction of the field that is absorbed. Only the main shares of the kinetic energy are given. A line with no motion named may still stretch bonds.", "The values leave out spin–orbit coupling."], "caution": "The crystal's structure or ground state is in some doubt; see the notes after the results.", "structure": {"cell": {"a": 7.094, "b": 9.909, "c": 3.187}, "sites": [["Mg", "2a", 0, 0, 0], ["Pt", "2b", 0.5, 0, 0], ["Pt", "4f", 0.25, 0.25, 0.5], ["O", "4j", 0, 0.1482, 0.5], ["O", "8p", 0.2129, 0.3727, 0]], "relaxed_in": "r²SCAN", "starting_structure": "a calculated one from the Materials Project"}, "values": {"infrared_active_lines": 16, "strongest_line_cm-1": 631, "its_intensity_km_per_mol": 1661, "total_intensity_km_per_mol": 4241, "highest_polar_longitudinal_frequency_cm-1": 737, "lines": [{"frequency_cm-1": 132, "symmetry": "Au", "relative_intensity": null, "raman_active": false, "kinetic_energy": "Pt 92%"}, {"frequency_cm-1": 142, "symmetry": "B1u (∥ c)", "relative_intensity": 6, "raman_active": false, "kinetic_energy": "Pt 95%"}, {"frequency_cm-1": 276, "symmetry": "B2u (∥ b)", "relative_intensity": 15, "raman_active": false, "kinetic_energy": "Mg 76%, Pt 19%"}, {"frequency_cm-1": 410, "symmetry": "B1u (∥ c)", "relative_intensity": 12, "raman_active": false, "kinetic_energy": "O 85%"}, {"frequency_cm-1": 531, "symmetry": "B3u (∥ a)", "relative_intensity": 10, "raman_active": false, "kinetic_energy": "O 85%"}, {"frequency_cm-1": 543, "symmetry": "B2u (∥ b)", "relative_intensity": 13, "raman_active": false, "kinetic_energy": "O 85%, Pt 15%"}, {"frequency_cm-1": 618, "symmetry": "B3u (∥ a)", "relative_intensity": 61, "raman_active": false, "kinetic_energy": "O 95%", "motion": "stretches Pt–O"}, {"frequency_cm-1": 631, "symmetry": "B1u (∥ c)", "relative_intensity": 100, "raman_active": false, "kinetic_energy": "O 91%", "motion": "stretches Pt–O"}, {"frequency_cm-1": 705, "symmetry": "B2u (∥ b)", "relative_intensity": 19, "raman_active": false, "kinetic_energy": "O 93%", "motion": "stretches Pt–O"}, {"frequency_cm-1": 739, "symmetry": "Ag", "relative_intensity": null, "raman_active": true, "kinetic_energy": "O 100%", "motion": "stretches Pt–O"}], "all_absorbing_lines_cm-1": [142, 147, 148, 176, 216, 225, 240, 276, 410, 439, 531, 543, 618, 631, 705, 733], "their_relative_intensities": [6, 4, 4, 2, 0, 2, 0, 15, 12, 3, 10, 13, 61, 100, 19, 5]}, "ground_state": {"method": "r²SCAN", "program": "dft", "energy_above_hull_meV_per_atom": 0, "magnetic_order": "none"}, "notes_on_the_results": {"notes": ["The Born charges, as means over directions and each element's atoms, are 2.23 for Mg, 2.17 for Pt and −1.46 for O.", "The remaining notes are on the crystal's structure and ground state.", "In our tests on compounds of Rh, Ir, Pd, Pt or Au with oxygen or a halogen, so narrow a gap in r²SCAN was typically 45 to 65% narrower than HSE06's, which may itself be too wide."]}, "run_times": {"this_property": ["r²SCAN DFPT Γ-point phonons, permittivity and Born charges with their ground state (10 atoms, 336 k-points, 1,344-point k-mesh for the field's response in a reduced basis): 13 min on 16 vCPUs (Intel Xeon)."]}}